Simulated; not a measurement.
{"formula": "CaBeB2O5", "space_group": "P2_1/c", "property": "refractive index and optical absorption", "method": {"name": "r²SCAN by independent particles, moved to HSE06's gap, without excitons, local fields, phonons or spin–orbit coupling", "program": "dft", "known_error": "In our tests on 54 crystals with direct gaps over 1.2 eV, it missed the refractive index measured below the gap by 3% on average, while Abbe numbers were about a quarter too high, and absorption near the edge was often only half the measured."}, "notes": ["The onsets share the error of HSE06's gap. In our tests on 19 crystals other than halides to which it gave over 6 eV, HSE06 missed the measured gap, mostly an edge of absorption, by 0.65 eV on average, and was usually too narrow.", "The remaining notes are on the crystal's structure and ground state.", "The gap in r²SCAN is typically 20 to 30% too narrow, by our tests."], "values": {"refractive_index_at_long_wavelengths": 1.68, "electronic_permittivity": 2.82, "refractive_index_at_589_nm": 1.69, "refractive_index_at_589_nm_by_polarisation": {"along b": 1.68, "perpendicular to the ab plane": 1.69, "along a": 1.7}, "birefringence_at_long_wavelengths": 0.02, "birefringence_at_589_nm": 0.02, "abbe_number": 79, "onset_of_direct_absorption_at_1_per_μm_eV": 7.73, "onset_above_band_gap_eV": 0.12, "onset_of_direct_absorption_at_10_per_μm_eV": 8.47, "direct_absorption_at_589_nm_per_μm": 0, "efficiency_of_an_ideal_solar_cell_0.5_μm_thick_by_direct_absorption_percent": 0.0}, "structure": {"cell": {"a": 5.183, "b": 3.73, "c": 17.171, "beta": 99.62}, "sites": [["Ca", "4e", 0.225, 0.1298, 0.4268], ["Be", "4e", 0.1055, 0.2498, 0.2109], ["B", "4e", 0.2955, 0.5187, 0.5954], ["B", "4e", 0.4032, 0.7336, 0.7874], ["O", "4e", 0.0753, 0.0854, 0.1236], ["O", "4e", 0.16, 0.5358, 0.783], ["O", "4e", 0.2886, 0.7326, 0.5316], ["O", "4e", 0.372, 0.0047, 0.7234], ["O", "4e", 0.4585, 0.6042, 0.3672]], "relaxed_in": "r²SCAN", "starting_structure": "a measured one from the Crystallography Open Database"}, "ground_state": {"method": "r²SCAN", "program": "dft", "energy_above_hull_meV_per_atom": 0, "magnetic_order": "none"}, "notes_on_the_results": {"notes": ["Every transition is moved up by 1.14 eV, which makes the least direct gap 7.69 eV, as in HSE06. The band gap in HSE06 is 7.61 eV, and without phonons nothing is absorbed between the two.", "The transition across r²SCAN's least direct gap, at Γ, is allowed: its Kane energy 2|p|²/m is 1.26 eV, as a mean over polarisations. That is summed over the 2 transitions within about 0.03 eV of the lowest.", "Some polarisation reaches 1 per μm at 7.70 eV, and at 8.18 eV all of them do, a spread of 0.49 eV. The first polarisation lies nearly perpendicular to the bc plane and the last at 3° from c, 83° apart.", "Up to 15 eV, the mean ε₂, smoothed, has peaks of 2.7 at 9.8 eV and 2.9 at 11.4 eV."]}, "run_times": {"this_property": ["HSE06 single point with band energies (36 atoms, 18 k-points, bands at 7 k-points): 34 s on 16 vCPUs (AMD EPYC).", "r²SCAN single point with independent-particle optics, 2 runs (36 atoms, 60 k-points): 13 s (1 k-point for the optics, 85 empty bands) and 3.6 min (113 empty bands) on 16 vCPUs (AMD EPYC).", "Together these used 70 vCPU-minutes."]}}